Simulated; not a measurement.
{"formula": "InSe", "space_group": "R3m", "property": "orbital make-up of the electronic states", "method": {"name": "r²SCAN+rVV10, with Löwdin's projections of the states", "program": "our DFT code", "known_error": "In our tests on 61 crystals, our DFT code and VASP agreed within 0.05 eV on a centre and 1 point on a share nine times in ten, but another choice of orbitals often changes a share by 10 to 60% of itself, and typically moves a centre by 0.1 eV, or by 0.3 for an early metal's d and 0.7 for a metal's p."}, "notes": ["Our DFT code projects the states on free atoms' orbitals, made orthogonal by Löwdin's method, and our own script averages over energy, so counts and shares are approximate.", "A shell's centre is the mean energy of the middle 80% of its filled states, over all its element's atoms, and its marks are the means around their 10% and 90% points. Its count includes its share of the bonds, so a formally empty shell has one too.", "Energies are from the valence-band top, and states are counted down to −17 eV. A shell may have gaps between its marks, so its centre is a mean and needn't be a level. Weight in a distant band can pull a mark far out, and the centre too.", "The shares of the highest filled and the lowest empty state are means over any states that are degenerate with them. Those within 0.3 eV can differ, since a flatter band nearby can outweigh that state.", "The rest of the states lies in shells that aren't named, such as most elements' outer s, or in no orbital, as between the atoms.", "These states are calculated without spin–orbit coupling, which would split In 5p and Se 4p."], "caution": "The crystal's structure or ground state is in some doubt; see the notes after the results.", "structure": {"cell": {"a": 4.019, "c": 25.252}, "sites": [["In", "3a", 0, 0, 0], ["In", "3a", 0, 0, 0.1103], ["Se", "3a", 0, 0, 0.2832], ["Se", "3a", 0, 0, 0.4938]], "relaxed_in": "r²SCAN+rVV10", "starting_structure": "a calculated one from the Materials Project"}, "values": {"filled_shells": {"In 5s": {"electrons_per_atom": 1.1, "centre_eV": -5.68, "lower_mark_eV": -10.0, "upper_mark_eV": -2.5}, "In 5p": {"electrons_per_atom": 1.7, "centre_eV": null, "lower_mark_eV": null, "upper_mark_eV": -1.4}, "Se 4p": {"electrons_per_atom": 4.5, "centre_eV": -2.85, "lower_mark_eV": -5.6, "upper_mark_eV": -1.4}}, "shares_within_0.3_eV_of_the_valence_band_top_percent": {"Se 4p": 73, "In 5p": 18, "In 5s": 6, "the rest": 4}, "shares_within_0.3_eV_of_the_conduction_band_bottom_percent": {"In 5s": 39, "Se 4p": 27, "In 5p": 15, "the rest": 19}, "shares_of_the_highest_filled_state_percent": {"Se 4p": 74, "In 5p": 19, "In 5s": 3, "the rest": 3}, "shares_of_the_lowest_empty_state_percent": {"In 5s": 42, "Se 4p": 21, "In 5p": 15, "the rest": 21}}, "ground_state": {"method": "r²SCAN+rVV10", "program": "our DFT code", "energy_above_hull_meV_per_atom": 0, "magnetic_order": "none"}, "notes_on_the_results": {"notes": ["Part of In 5p lies far down, among the s bands, which pull its lower mark down to −13.0 eV, and can pull its centre too, which comes out at −4.34 eV, so neither is given as a value.", "The remaining notes are on the crystal's structure and ground state.", "At its size, the gap in r²SCAN+rVV10 is typically 20 to 40% too narrow, by our tests, and can be under half the real one."]}, "run_times": {"this_property": ["Our DFT code, r²SCAN+rVV10 single point with density of states (4 atoms, 9×9×9 k-mesh, 16×16×16 k-mesh for the density of states): 12 s on 16 vCPUs (AMD EPYC)."]}}